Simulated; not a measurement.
{"formula": "Mg8Sn3Si", "space_group": "Pm-3m", "property": "refractive index and optical absorption", "method": {"name": "r²SCAN by independent particles, moved to HSE06's gap, without excitons, local fields, phonons or spin–orbit coupling", "program": "dft", "known_error": "In our test on PbTe, whose gap spin–orbit coupling nearly closes, this method falsely made it a solar cell of 28% efficiency."}, "notes": ["The remaining notes are on the crystal's structure and ground state.", "The ground state's two gaps alone don't show whether spin–orbit coupling has inverted the bands.", "With spin–orbit coupling a gap in r²SCAN is usually too narrow, unless the bands are inverted, so it needn't be nearer the real one than the gap without."], "caution": "Some of these results are doubtful; see the notes after them.", "values": {"refractive_index_at_long_wavelengths": 3.88, "electronic_permittivity": 15.0, "refractive_index_at_589_nm": 5.54, "abbe_number": null, "onset_of_direct_absorption_at_1_per_μm_eV": 1.78, "onset_above_band_gap_eV": 1.43, "onset_of_direct_absorption_at_10_per_μm_eV": 2.25, "direct_absorption_at_589_nm_per_μm": 5.7, "efficiency_of_an_ideal_solar_cell_0.5_μm_thick_by_direct_absorption_percent": 2.8}, "structure": {"cell": {"a": 6.656}, "sites": [["Mg", "8g", 0.2445, 0.2445, 0.2445], ["Sn", "3c", 0, 0.5, 0.5], ["Si", "1a", 0, 0, 0]], "relaxed_in": "r²SCAN", "starting_structure": "a calculated one from the Alexandria database"}, "ground_state": {"method": "r²SCAN", "program": "dft", "energy_above_hull_meV_per_atom": 14, "magnetic_order": "none"}, "notes_on_the_results": {"notes": ["Spin–orbit coupling takes much of HSE06's gap, so this spectrum, which lacks it, may be far from the real one.", "Every transition is moved up by 0.03 eV, which makes the least direct gap 0.34 eV, as in HSE06. That is also its band gap.", "The transition across r²SCAN's least direct gap, at Γ, is weak: its Kane energy 2|p|²/m is 0.02 eV, as a mean over polarisations. Several states lie at each end, and the Kane energy is summed over those at one end. The first transition at that point whose mean Kane energy is 1 eV or more lies 1.87 eV higher.", "Direct absorption that is under 1 per μm, but can still matter in a thick piece, begins at the least direct gap of 0.34 eV.", "Up to 7 eV, the mean ε₂, smoothed by 0.1 eV, has a peak of 64 at 2.8 eV.", "Light of 589 nm lies above the direct gap, so the index there is the real part of a complex one, which we haven't tested and which can change fast with the wavelength. The index rises by 3.1109 from 656 to 486 nm, for an Abbe number of 1.5, which doesn't count, since the crystal absorbs at or near those wavelengths.", "Sunlight (AM1.5G) offers 68.0 mA/cm² above the band gap of 0.34 eV, of which a film 500 nm thick on a mirror, with no reflection at its front, absorbs 32.1. With only the radiative loss of a perfect absorber with that gap, a film's efficiency would be 2.8%.", "Spin–orbit coupling, which is left out, narrows the least direct gap by 0.14 eV, and may move the onsets by as much. A solar cell's efficiency could be far from this one.", "Spin–orbit coupling may invert these bands, which would make this spectrum's edge false.", "The onsets share the error of HSE06's gap. In our tests on 27 semiconductors to which it gave under 1 eV, HSE06 missed the measured gap by 0.2 eV on average.", "The remaining notes are on the crystal's structure and ground state.", "In r²SCAN, a gap as narrow as this crystal's is often half the real one, or less."]}, "run_times": {"this_property": ["HSE06 single point (12 atoms, 54 k-points): 9 s on 16 vCPUs (AMD EPYC).", "r²SCAN single point with independent-particle optics (12 atoms, 108 k-points, 118 bands, k·p interpolation between the k-points): 39 s on 4 vCPUs (Intel Xeon).", "r²SCAN single point with independent-particle optics (12 atoms, 108 k-points, 1 k-point for the optics, 16 empty bands): 9 s on 4 vCPUs (AMD EPYC).", "Together these used 5.6 vCPU-minutes."]}}